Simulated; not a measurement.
{"series": "a molecule that passivates one dangling bond and frees an H atom (at H113, a dangling bond on Si, backed by three O) in a stack of SiO₂ on Si(001) (model 3), by the molecule", "what_changes": "the molecule", "about": "These values are gathered from the members' own records, and the series may have further members that aren't given here. A pair of members is compared in the methods that have both. The methods disagree on it if two put it in opposite orders, each by more than any stated margin, and it's otherwise too close to tell if one is within that margin. Signs are counted likewise. A percentage is null where the mean size is within the margin. Agreement between methods doesn't show that they're right.", "quantities": [{"quantity": "the barrier from the start, in eV", "methods_and_checks": ["Plane-wave PAW DFT, with waves that fade out about a cutoff of 510 eV and end at 561, the one k-point (¼, ¼, ¼) and 0.01 eV of Gaussian smearing. A learned potential proposed each route, and r²SCAN and HSE06 each relaxed its ends and its elastic band, unless a member's note says otherwise. The other hybrids are single points on HSE06's path, and the other functionals on r²SCAN's. Each member has its own lowest route, so the partner atoms can differ, as well as what the series changes. A route has a start and an end. Each is this route's own local minimum, with the reactants or the products side by side, and their lowest form can lie well under it. A site alone was relaxed once from the clean stack's structure, with no search for lower forms. Against 10 measured activation energies of H₂'s reaction with dangling bonds and of the H's loss, with zero-point terms, HSE06 was 0.35 eV off on average (16% of their size). That missed our marks, but beat predicting no change between like cases. The others' mean misses were: HISS 0.36 eV (17%), r²SCAN 0.39 eV (18%). At the Si and Ge of a channel, its barriers counted from H₂ in the gas were on average 0.33 eV too low (21%), and its energies to free an H atom 0.48 eV too high (18%). Some of the measured barriers count from H₂ dissolved in the oxide, which could move that first error by 0.1 eV (6%) either way. Those are all in Si, SiGe, SiC or SiO₂, and no other material's, passivant's or step's energy was checked. On SiO₂ on Si(001) (model 3): The disorder of so small a cell leaves a built-in field of about 0.5 V/nm in the film, in HSE06, which shifts its levels with depth."], "members": [{"member": "HCl", "note": "In HSE06 and r²SCAN the H that is given off ends bonded to Si1, and not as a free atom.", "HSE06": 0.42, "HISS": 0.44, "LC-ωPBE": 0.41, "r²SCAN": 0.4, "r²SCAN+rVV10": 0.39, "RPBE": 0.44}, {"member": "HF", "note": "In HSE06 and r²SCAN the H that is given off ends bonded to Si1, and not as a free atom. In HSE06 the path passes a well of at least 0.23 eV, so it is more than one step, and only one of its tops was climbed.", "HSE06": 1.1, "HISS": 1.21, "LC-ωPBE": 1.09, "r²SCAN": 1.01, "r²SCAN+rVV10": 1.01, "RPBE": 0.92}, {"member": "H₂", "HSE06": 0.46, "HISS": 0.47, "LC-ωPBE": 0.52, "r²SCAN": 0.46, "r²SCAN+rVV10": 0.47, "RPBE": 0.55}, {"member": "H₂S", "HSE06": 0.19, "HISS": 0.21, "LC-ωPBE": 0.27, "r²SCAN": 0.14, "r²SCAN+rVV10": 0.15, "RPBE": 0.27}], "agreement": {"margin": 0.05, "all methods": {"on_each_member's_sign": {"agree": 4, "disagree": 0}, "on_each_pair's_order": {"agree": 5, "disagree": 0, "too_close_to_tell": 1}}, "HISS against HSE06": {"on_each_member's_sign": {"agree": 4, "disagree": 0}, "on_each_pair's_order": {"agree": 5, "disagree": 0, "too_close_to_tell": 1}, "mean_difference": 0.04, "mean_absolute_difference_as_percent_of_the_mean_size": 7.4, "mean_absolute_difference_in_changes_between_members_as_percent_of_their_mean_size": 10.8}, "LC-ωPBE against HSE06": {"on_each_member's_sign": {"agree": 4, "disagree": 0}, "on_each_pair's_order": {"agree": 5, "disagree": 0, "too_close_to_tell": 1}, "mean_difference": 0.03, "mean_absolute_difference_as_percent_of_the_mean_size": 7.4, "mean_absolute_difference_in_changes_between_members_as_percent_of_their_mean_size": 12.3}, "r²SCAN against HSE06": {"on_each_member's_sign": {"agree": 4, "disagree": 0}, "on_each_pair's_order": {"agree": 5, "disagree": 0, "too_close_to_tell": 1}, "mean_difference": -0.04, "mean_absolute_difference_as_percent_of_the_mean_size": 7.4, "mean_absolute_difference_in_changes_between_members_as_percent_of_their_mean_size": 10.8}, "r²SCAN+rVV10 against HSE06": {"on_each_member's_sign": {"agree": 4, "disagree": 0}, "on_each_pair's_order": {"agree": 5, "disagree": 0, "too_close_to_tell": 1}, "mean_difference": -0.0375, "mean_absolute_difference_as_percent_of_the_mean_size": 7.8, "mean_absolute_difference_in_changes_between_members_as_percent_of_their_mean_size": 11.2}, "RPBE against HSE06": {"on_each_member's_sign": {"agree": 4, "disagree": 0}, "on_each_pair's_order": {"agree": 5, "disagree": 0, "too_close_to_tell": 1}, "mean_difference": 0.0025, "mean_absolute_difference_as_percent_of_the_mean_size": 17.1, "mean_absolute_difference_in_changes_between_members_as_percent_of_their_mean_size": 31.4}}}, {"quantity": "the top's height over the separated reactants, with the site neutral, any molecule in the gas and any carrier at the band edge of Si, in eV", "methods_and_checks": ["Plane-wave PAW DFT, with waves that fade out about a cutoff of 510 eV and end at 561, the one k-point (¼, ¼, ¼) and 0.01 eV of Gaussian smearing. A learned potential proposed each route, and r²SCAN and HSE06 each relaxed its ends and its elastic band, unless a member's note says otherwise. The other hybrids are single points on HSE06's path, and the other functionals on r²SCAN's. Each member has its own lowest route, so the partner atoms can differ, as well as what the series changes. A route has a start and an end. Each is this route's own local minimum, with the reactants or the products side by side, and their lowest form can lie well under it. A site alone was relaxed once from the clean stack's structure, with no search for lower forms. Against 10 measured activation energies of H₂'s reaction with dangling bonds and of the H's loss, with zero-point terms, HSE06 was 0.35 eV off on average (16% of their size). That missed our marks, but beat predicting no change between like cases. The others' mean misses were: HISS 0.36 eV (17%), r²SCAN 0.39 eV (18%). At the Si and Ge of a channel, its barriers counted from H₂ in the gas were on average 0.33 eV too low (21%), and its energies to free an H atom 0.48 eV too high (18%). Some of the measured barriers count from H₂ dissolved in the oxide, which could move that first error by 0.1 eV (6%) either way. Those are all in Si, SiGe, SiC or SiO₂, and no other material's, passivant's or step's energy was checked. On SiO₂ on Si(001) (model 3): The disorder of so small a cell leaves a built-in field of about 0.5 V/nm in the film, in HSE06, which shifts its levels with depth."], "members": [{"member": "HCl", "note": "In HSE06 and r²SCAN the H that is given off ends bonded to Si1, and not as a free atom.", "HSE06": 0.36, "HISS": 0.39, "LC-ωPBE": 0.5, "r²SCAN": 0.13, "r²SCAN+rVV10": -0.11, "RPBE": 0.6}, {"member": "HF", "note": "In HSE06 and r²SCAN the H that is given off ends bonded to Si1, and not as a free atom. In HSE06 the path passes a well of at least 0.23 eV, so it is more than one step, and only one of its tops was climbed.", "HSE06": 0.77, "HISS": 0.84, "LC-ωPBE": 0.79, "r²SCAN": 0.55, "r²SCAN+rVV10": 0.43, "RPBE": 0.86}, {"member": "H₂", "HSE06": 0.48, "HISS": 0.48, "LC-ωPBE": 0.56, "r²SCAN": 0.44, "r²SCAN+rVV10": 0.37, "RPBE": 0.65}, {"member": "H₂O", "note": "In HSE06 and r²SCAN the step between the relaxed ends differs from its name, as Si112–O209 is bonded at both ends. In r²SCAN another route's end, with the products placed otherwise, lies 1.10 eV under this one's, so the barrier from there is that much higher.", "HSE06": 0.3, "HISS": 0.34, "LC-ωPBE": 0.49, "r²SCAN": -0.02, "r²SCAN+rVV10": -0.22, "RPBE": 0.5}, {"member": "H₂S", "HSE06": 0.26, "HISS": 0.27, "LC-ωPBE": 0.4, "r²SCAN": 0.0, "r²SCAN+rVV10": -0.29, "RPBE": 0.63}, {"member": "NH₃", "note": "In HSE06 and r²SCAN the step between the relaxed ends differs from its name, as Si112–N209 is bonded at both ends. In r²SCAN another route's end, with the products placed otherwise, lies 1.12 eV under this one's, so the barrier from there is that much higher.", "HSE06": 0.36, "HISS": 0.38, "LC-ωPBE": 0.46, "r²SCAN": 0.06, "r²SCAN+rVV10": -0.17, "RPBE": 0.6}], "agreement": {"margin": 0.05, "all methods": {"on_each_member's_sign": {"agree": 2, "disagree": 4}, "on_each_pair's_order": {"agree": 6, "disagree": 1, "too_close_to_tell": 8}}, "HISS against HSE06": {"on_each_member's_sign": {"agree": 6, "disagree": 0}, "on_each_pair's_order": {"agree": 11, "disagree": 0, "too_close_to_tell": 4}, "mean_difference": 0.0283, "mean_absolute_difference_as_percent_of_the_mean_size": 6.7, "mean_absolute_difference_in_changes_between_members_as_percent_of_their_mean_size": 14.6}, "LC-ωPBE against HSE06": {"on_each_member's_sign": {"agree": 6, "disagree": 0}, "on_each_pair's_order": {"agree": 11, "disagree": 0, "too_close_to_tell": 4}, "mean_difference": 0.112, "mean_absolute_difference_as_percent_of_the_mean_size": 26.5, "mean_absolute_difference_in_changes_between_members_as_percent_of_their_mean_size": 34.6}, "r²SCAN against HSE06": {"on_each_member's_sign": {"agree": 4, "disagree": 0, "too_close_to_tell": 2}, "on_each_pair's_order": {"agree": 13, "disagree": 0, "too_close_to_tell": 2}, "mean_difference": -0.228, "mean_absolute_difference_as_percent_of_the_mean_size": 54.2, "mean_absolute_difference_in_changes_between_members_as_percent_of_their_mean_size": 54.0}, "r²SCAN+rVV10 against HSE06": {"on_each_member's_sign": {"agree": 2, "disagree": 4}, "on_each_pair's_order": {"agree": 12, "disagree": 0, "too_close_to_tell": 3}, "mean_difference": -0.42, "mean_absolute_difference_as_percent_of_the_mean_size": 99.6, "mean_absolute_difference_in_changes_between_members_as_percent_of_their_mean_size": 91.3}, "RPBE against HSE06": {"on_each_member's_sign": {"agree": 6, "disagree": 0}, "on_each_pair's_order": {"agree": 8, "disagree": 0, "too_close_to_tell": 7}, "mean_difference": 0.218, "mean_absolute_difference_as_percent_of_the_mean_size": 51.8, "mean_absolute_difference_in_changes_between_members_as_percent_of_their_mean_size": 53.4}}}, {"quantity": "the reaction energy between the separated reactants and products, in eV", "methods_and_checks": ["Plane-wave PAW DFT, with waves that fade out about a cutoff of 510 eV and end at 561, the one k-point (¼, ¼, ¼) and 0.01 eV of Gaussian smearing. A learned potential proposed each route, and r²SCAN and HSE06 each relaxed its ends and its elastic band, unless a member's note says otherwise. The other hybrids are single points on HSE06's path, and the other functionals on r²SCAN's. Each member has its own lowest route, so the partner atoms can differ, as well as what the series changes. A route has a start and an end. Each is this route's own local minimum, with the reactants or the products side by side, and their lowest form can lie well under it. A site alone was relaxed once from the clean stack's structure, with no search for lower forms. Against 10 measured activation energies of H₂'s reaction with dangling bonds and of the H's loss, with zero-point terms, HSE06 was 0.35 eV off on average (16% of their size). That missed our marks, but beat predicting no change between like cases. The others' mean misses were: HISS 0.36 eV (17%), r²SCAN 0.39 eV (18%). At the Si and Ge of a channel, its barriers counted from H₂ in the gas were on average 0.33 eV too low (21%), and its energies to free an H atom 0.48 eV too high (18%). Some of the measured barriers count from H₂ dissolved in the oxide, which could move that first error by 0.1 eV (6%) either way. Those are all in Si, SiGe, SiC or SiO₂, and no other material's, passivant's or step's energy was checked. On SiO₂ on Si(001) (model 3): The disorder of so small a cell leaves a built-in field of about 0.5 V/nm in the film, in HSE06, which shifts its levels with depth."], "members": [{"member": "HCl", "note": "In HSE06 and r²SCAN the H that is given off ends bonded to Si1, and not as a free atom.", "HSE06": -0.37, "HISS": -0.46, "LC-ωPBE": -0.38, "r²SCAN": -0.43, "r²SCAN+rVV10": -0.61, "RPBE": -0.04}, {"member": "HF", "note": "In HSE06 and r²SCAN the H that is given off ends bonded to Si1, and not as a free atom. In HSE06 the path passes a well of at least 0.23 eV, so it is more than one step, and only one of its tops was climbed.", "HSE06": -0.99, "HISS": -1.14, "LC-ωPBE": -1.07, "r²SCAN": -1.05, "r²SCAN+rVV10": -1.1, "RPBE": -0.68}, {"member": "H₂", "HSE06": 0.3, "HISS": 0.22, "LC-ωPBE": 0.26, "r²SCAN": 0.44, "r²SCAN+rVV10": 0.42, "RPBE": 0.52}], "agreement": {"margin": 0.05, "all methods": {"on_each_member's_sign": {"agree": 2, "disagree": 0, "too_close_to_tell": 1}, "on_each_pair's_order": {"agree": 3, "disagree": 0}}, "HISS against HSE06": {"on_each_member's_sign": {"agree": 3, "disagree": 0}, "on_each_pair's_order": {"agree": 3, "disagree": 0}, "mean_difference": -0.107, "mean_absolute_difference_as_percent_of_the_mean_size": 19.3, "mean_absolute_difference_in_changes_between_members_as_percent_of_their_mean_size": 5.4}, "LC-ωPBE against HSE06": {"on_each_member's_sign": {"agree": 3, "disagree": 0}, "on_each_pair's_order": {"agree": 3, "disagree": 0}, "mean_difference": -0.0433, "mean_absolute_difference_as_percent_of_the_mean_size": 7.8, "mean_absolute_difference_in_changes_between_members_as_percent_of_their_mean_size": 5.4}, "r²SCAN against HSE06": {"on_each_member's_sign": {"agree": 3, "disagree": 0}, "on_each_pair's_order": {"agree": 3, "disagree": 0}, "mean_difference": 0.00667, "mean_absolute_difference_as_percent_of_the_mean_size": 15.7, "mean_absolute_difference_in_changes_between_members_as_percent_of_their_mean_size": 15.5}, "r²SCAN+rVV10 against HSE06": {"on_each_member's_sign": {"agree": 3, "disagree": 0}, "on_each_pair's_order": {"agree": 3, "disagree": 0}, "mean_difference": -0.0767, "mean_absolute_difference_as_percent_of_the_mean_size": 28.3, "mean_absolute_difference_in_changes_between_members_as_percent_of_their_mean_size": 27.9}, "RPBE against HSE06": {"on_each_member's_sign": {"agree": 2, "disagree": 0, "too_close_to_tell": 1}, "on_each_pair's_order": {"agree": 3, "disagree": 0}, "mean_difference": 0.287, "mean_absolute_difference_as_percent_of_the_mean_size": 51.8, "mean_absolute_difference_in_changes_between_members_as_percent_of_their_mean_size": 8.5}}}, {"quantity": "the reverse barrier, in eV", "methods_and_checks": ["Plane-wave PAW DFT, with waves that fade out about a cutoff of 510 eV and end at 561, the one k-point (¼, ¼, ¼) and 0.01 eV of Gaussian smearing. A learned potential proposed each route, and r²SCAN and HSE06 each relaxed its ends and its elastic band, unless a member's note says otherwise. The other hybrids are single points on HSE06's path, and the other functionals on r²SCAN's. Each member has its own lowest route, so the partner atoms can differ, as well as what the series changes. A route has a start and an end. Each is this route's own local minimum, with the reactants or the products side by side, and their lowest form can lie well under it. A site alone was relaxed once from the clean stack's structure, with no search for lower forms. Against 10 measured activation energies of H₂'s reaction with dangling bonds and of the H's loss, with zero-point terms, HSE06 was 0.35 eV off on average (16% of their size). That missed our marks, but beat predicting no change between like cases. The others' mean misses were: HISS 0.36 eV (17%), r²SCAN 0.39 eV (18%). At the Si and Ge of a channel, its barriers counted from H₂ in the gas were on average 0.33 eV too low (21%), and its energies to free an H atom 0.48 eV too high (18%). Some of the measured barriers count from H₂ dissolved in the oxide, which could move that first error by 0.1 eV (6%) either way. Those are all in Si, SiGe, SiC or SiO₂, and no other material's, passivant's or step's energy was checked. On SiO₂ on Si(001) (model 3): The disorder of so small a cell leaves a built-in field of about 0.5 V/nm in the film, in HSE06, which shifts its levels with depth."], "members": [{"member": "H₂", "HSE06": 0.16, "HISS": 0.25, "LC-ωPBE": 0.27, "r²SCAN": 0.07, "r²SCAN+rVV10": 0.08, "RPBE": 0.0}, {"member": "H₂O", "note": "In HSE06 and r²SCAN the step between the relaxed ends differs from its name, as Si112–O209 is bonded at both ends. In r²SCAN another route's end, with the products placed otherwise, lies 1.10 eV under this one's, so the barrier from there is that much higher.", "HSE06": 0.85, "HISS": 1.04, "LC-ωPBE": 1.1, "r²SCAN": 0.69, "r²SCAN+rVV10": 0.67, "RPBE": 0.6}, {"member": "H₂S", "HSE06": 0.1, "HISS": 0.2, "LC-ωPBE": 0.25, "r²SCAN": 0.07, "r²SCAN+rVV10": 0.08, "RPBE": 0.0}, {"member": "NH₃", "note": "In HSE06 and r²SCAN the step between the relaxed ends differs from its name, as Si112–N209 is bonded at both ends. In r²SCAN another route's end, with the products placed otherwise, lies 1.12 eV under this one's, so the barrier from there is that much higher.", "HSE06": 0.41, "HISS": 0.57, "LC-ωPBE": 0.58, "r²SCAN": 0.27, "r²SCAN+rVV10": 0.26, "RPBE": 0.17}], "agreement": {"margin": 0.05, "all methods": {"on_each_member's_sign": {"agree": 2, "disagree": 0, "too_close_to_tell": 2}, "on_each_pair's_order": {"agree": 5, "disagree": 0, "too_close_to_tell": 1}}, "HISS against HSE06": {"on_each_member's_sign": {"agree": 4, "disagree": 0}, "on_each_pair's_order": {"agree": 5, "disagree": 0, "too_close_to_tell": 1}, "mean_difference": 0.135, "mean_absolute_difference_as_percent_of_the_mean_size": 35.5, "mean_absolute_difference_in_changes_between_members_as_percent_of_their_mean_size": 14.4}, "LC-ωPBE against HSE06": {"on_each_member's_sign": {"agree": 4, "disagree": 0}, "on_each_pair's_order": {"agree": 5, "disagree": 0, "too_close_to_tell": 1}, "mean_difference": 0.17, "mean_absolute_difference_as_percent_of_the_mean_size": 44.7, "mean_absolute_difference_in_changes_between_members_as_percent_of_their_mean_size": 17.6}, "r²SCAN against HSE06": {"on_each_member's_sign": {"agree": 4, "disagree": 0}, "on_each_pair's_order": {"agree": 5, "disagree": 0, "too_close_to_tell": 1}, "mean_difference": -0.105, "mean_absolute_difference_as_percent_of_the_mean_size": 27.6, "mean_absolute_difference_in_changes_between_members_as_percent_of_their_mean_size": 17.6}, "r²SCAN+rVV10 against HSE06": {"on_each_member's_sign": {"agree": 4, "disagree": 0}, "on_each_pair's_order": {"agree": 5, "disagree": 0, "too_close_to_tell": 1}, "mean_difference": -0.107, "mean_absolute_difference_as_percent_of_the_mean_size": 28.3, "mean_absolute_difference_in_changes_between_members_as_percent_of_their_mean_size": 22.0}, "RPBE against HSE06": {"on_each_member's_sign": {"agree": 2, "disagree": 0, "too_close_to_tell": 2}, "on_each_pair's_order": {"agree": 5, "disagree": 0, "too_close_to_tell": 1}, "mean_difference": -0.188, "mean_absolute_difference_as_percent_of_the_mean_size": 49.3, "mean_absolute_difference_in_changes_between_members_as_percent_of_their_mean_size": 21.2}}}, {"quantity": "the reaction energy, in eV", "methods_and_checks": ["Plane-wave PAW DFT, with waves that fade out about a cutoff of 510 eV and end at 561, the one k-point (¼, ¼, ¼) and 0.01 eV of Gaussian smearing. A learned potential proposed each route, and r²SCAN and HSE06 each relaxed its ends and its elastic band, unless a member's note says otherwise. The other hybrids are single points on HSE06's path, and the other functionals on r²SCAN's. Each member has its own lowest route, so the partner atoms can differ, as well as what the series changes. A route has a start and an end. Each is this route's own local minimum, with the reactants or the products side by side, and their lowest form can lie well under it. A site alone was relaxed once from the clean stack's structure, with no search for lower forms. Against 10 measured activation energies of H₂'s reaction with dangling bonds and of the H's loss, with zero-point terms, HSE06 was 0.35 eV off on average (16% of their size). That missed our marks, but beat predicting no change between like cases. The others' mean misses were: HISS 0.36 eV (17%), r²SCAN 0.39 eV (18%). At the Si and Ge of a channel, its barriers counted from H₂ in the gas were on average 0.33 eV too low (21%), and its energies to free an H atom 0.48 eV too high (18%). Some of the measured barriers count from H₂ dissolved in the oxide, which could move that first error by 0.1 eV (6%) either way. Those are all in Si, SiGe, SiC or SiO₂, and no other material's, passivant's or step's energy was checked. On SiO₂ on Si(001) (model 3): The disorder of so small a cell leaves a built-in field of about 0.5 V/nm in the film, in HSE06, which shifts its levels with depth."], "members": [{"member": "H₂", "HSE06": 0.3, "HISS": 0.23, "LC-ωPBE": 0.25, "r²SCAN": 0.39, "r²SCAN+rVV10": 0.39, "RPBE": 0.55}, {"member": "H₂S", "HSE06": 0.09, "HISS": 0.01, "LC-ωPBE": 0.02, "r²SCAN": 0.07, "r²SCAN+rVV10": 0.06, "RPBE": 0.27}], "agreement": {"margin": 0.05, "all methods": {"on_each_member's_sign": {"agree": 1, "disagree": 0, "too_close_to_tell": 1}, "on_each_pair's_order": {"agree": 1, "disagree": 0}}, "HISS against HSE06": {"on_each_member's_sign": {"agree": 1, "disagree": 0, "too_close_to_tell": 1}, "on_each_pair's_order": {"agree": 1, "disagree": 0}, "mean_difference": -0.075, "mean_absolute_difference_as_percent_of_the_mean_size": 38.5, "mean_absolute_difference_in_changes_between_members_as_percent_of_their_mean_size": 4.8}, "LC-ωPBE against HSE06": {"on_each_member's_sign": {"agree": 1, "disagree": 0, "too_close_to_tell": 1}, "on_each_pair's_order": {"agree": 1, "disagree": 0}, "mean_difference": -0.06, "mean_absolute_difference_as_percent_of_the_mean_size": 30.8, "mean_absolute_difference_in_changes_between_members_as_percent_of_their_mean_size": 9.5}, "r²SCAN against HSE06": {"on_each_member's_sign": {"agree": 2, "disagree": 0}, "on_each_pair's_order": {"agree": 1, "disagree": 0}, "mean_difference": 0.035, "mean_absolute_difference_as_percent_of_the_mean_size": 28.2, "mean_absolute_difference_in_changes_between_members_as_percent_of_their_mean_size": 52.4}, "r²SCAN+rVV10 against HSE06": {"on_each_member's_sign": {"agree": 2, "disagree": 0}, "on_each_pair's_order": {"agree": 1, "disagree": 0}, "mean_difference": 0.03, "mean_absolute_difference_as_percent_of_the_mean_size": 30.8, "mean_absolute_difference_in_changes_between_members_as_percent_of_their_mean_size": 57.1}, "RPBE against HSE06": {"on_each_member's_sign": {"agree": 2, "disagree": 0}, "on_each_pair's_order": {"agree": 1, "disagree": 0}, "mean_difference": 0.215, "mean_absolute_difference_as_percent_of_the_mean_size": 110.3, "mean_absolute_difference_in_changes_between_members_as_percent_of_their_mean_size": 33.3}}}]}